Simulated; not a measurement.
{"formula": "ZrIr2In7", "space_group": "I4/mmm", "property": "Bader charges", "method": {"name": "r²SCAN, with Bader's analysis of the density", "program": "our DFT code", "known_error": "In our tests on over 100 crystals, our DFT code's and VASP's mean charges of an element differed by 0.01 e in the median, and by about 0.3 e at most, in perchlorates, where our DFT code's match a calculation with all the electrons."}, "notes": ["Sites are numbered by element in the order of the structure's list, and are given only where an element's atoms differ by 0.05 e or more.", "A Bader charge is not an oxidation state: in a salt it's usually smaller, and in an alloy it also counts how the atoms share the space.", "Our own script averages the atoms' charges, and gives any maximum of the density on a bond between two like atoms of a non-metal or metalloid to those atoms.", "Electrons between the atoms, as in an electride, count as an atom's unless the density has a maximum there.", "The values leave out spin–orbit coupling."], "values": {"mean_charges_e": {"Zr": 1.2, "Ir": -1.36, "In": 0.22}, "charges_of_unlike_sites_e": {"In1": -0.5, "In2": 0.68, "In3": 0.17}, "mean_basin_volumes_Å3": {"Zr": 17.6, "Ir": 24.8, "In": 21.4}}, "structure": {"cell": {"a": 4.49, "c": 21.541}, "sites": [["Zr", "2a", 0, 0, 0], ["Ir", "4e", 0, 0, 0.171], ["In", "2b", 0, 0, 0.5], ["In", "4d", 0, 0.5, 0.25], ["In", "8g", 0, 0.5, 0.1042]], "relaxed_in": "r²SCAN", "starting_structure": "a calculated one, made by putting other elements into a structure from the Materials Project or the Crystallography Open Database and relaxing it with the learned potential PET-OMat"}, "ground_state": {"method": "r²SCAN", "program": "our DFT code", "energy_above_hull_meV_per_atom": 29, "magnetic_order": "none"}, "run_times": {"this_property": ["Our DFT code, r²SCAN single point with Bader charges (10 atoms, 512 k-points): 38 s on 4 vCPUs (AMD EPYC)."]}}